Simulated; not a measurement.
{"material": "amorphous Al₆₈Y₂₅Si₇ oxide", "family": "silicate glasses and oxynitrides", "design": {"base": "Al", "second": "Si", "second_percent": 7, "third": "Y", "third_percent": 25, "fourth": null, "fourth_percent": 0, "nitrogen": 0}, "nominal_atomic_percent": {"Al": 26.82, "O": 60.55, "Si": 2.76, "Y": 9.86}, "method": "One cell of this glass, which learned potentials quenched from the melt and DFT then relaxed. One cell's values scatter about the glass's. Springs kept the hot anions from pairing. So fast a quench leaves more disorder than a real glass has, and the composition may really crystallise or unmix. VASP then calculated the cells in r²SCAN+rVV10 at one k-point, without spin. A cell counts as relaxed if no force is over 0.15 eV/Å. A learned potential proposes how the ions follow a strain or a field, and directions in which it slides are pinned. That can leave one cell's modulus a fifth too high. The moduli are Voigt's averages, an upper bound. Neighbours are counted within 1.32 times the cation's usual distance to its three nearest anions, and their means are over the cations. The mean bond length averages each kind of bond's median. The formation energy is from the elements' crystals and molecules, whose runs had their own cutoff and k-meshes, with no correction. The electrons' responses are plain r²SCAN's. The spectrum is of independent electrons on a finer mesh, with the empty bands raised by HSE06's shift. Tauc's line is fitted where α is 30,000 to 200,000 per cm, and no gap is given where it ends well below the cells' lowest transitions. The index is at 633 nm, from ε∞ in a finite field, with that spectrum's dispersion.", "check_against_measurements": {"summary": "Against measurements on dense films and bulk glasses of oxides and oxynitrides, this method's mean error, and its root-mean-square error in a change, were: density 1% low and 5% (45 cases); Young's modulus 18% low and 21% (29 cases); index 1% high and 3% (34 cases); dielectric constant κ 3% low and 37% (76 cases); Tauc gap 13% low and 23% (31 cases, and 1 with no value). Over amorphous materials of all sorts, they were 1% high and 2% for 50 bond lengths, and 1% high and 13% for 53 coordination numbers. No formation energy or thermal conductivity was compared.", "properties": {"density": {"bar": "met", "least_change_taken_as_resolved": "12%"}, "Young's modulus": {"bar": "missed, with an error in a change of 21% (23% among films), against a bar of 11% and 64% for predicting no change", "least_change_taken_as_resolved": "26%"}, "refractive index": {"bar": "missed, with an error in a change of 4.1% among films, against a bar of 3.5% and 19% for predicting no change", "least_change_taken_as_resolved": "7%"}, "dielectric constant κ": {"bar": "missed, with an error in a change of 37% (45% among films), against a bar of 15% and 90% for predicting no change", "least_change_taken_as_resolved": "45%"}, "Tauc gap": {"bar": "missed, with an error in a change of 23%, against a bar of 9% and 39% for predicting no change", "least_change_taken_as_resolved": "26%"}, "mean bond length": {"bar": "missed, with an error in a change of 2.7% among films, against a bar of 2% and 22% for predicting no change", "least_change_taken_as_resolved": "4%"}, "mean coordination number": {"bar": "missed, with an error in a change of 13% (15% among films), against a bar of 10% and 69% for predicting no change", "least_change_taken_as_resolved": "17%"}}}, "atoms_in_the_cell": {"Al": 26, "O": 60, "Si": 3, "Y": 10}, "density_g_per_cm3": 3.583, "youngs_modulus_gpa": 109.443, "mean_coordination": 4.769, "mean_bond_length_angstrom": 1.953, "formation_energy_ev_per_atom": -3.364, "bulk_modulus_gpa": 65.917, "shear_modulus_gpa": 44.733, "failures": [], "structure_from_the_learned_potential": {"cubic_cell_side_angstrom": 10.723, "positions_angstrom": {"Al": [[5.804, 8.187, 1.528], [3.45, 6.176, 9.236], [1.514, 3.743, 5.087], [2.285, 10.426, 7.502], [4.622, 4.117, 5.232], [8.715, 4.76, 3.865], [5.07, 0.47, 5.805], [5.075, 5.178, 0.914], [0.741, 6.436, 3.457], [3.038, 4.826, 3.012], [8.056, 6.118, 1.381], [7.514, 4.7, 6.716], [1.942, 0.637, 0.095], [10.198, 6.118, 6.091], [3.277, 3.421, 10.611], [6.416, 6.803, 8.22], [0.108, 1.969, 9.017], [5.957, 0.261, 0.367], [4.158, 9.046, 3.808], [8.253, 10.542, 4.308], [2.918, 7.348, 1.341], [6.943, 2.482, 4.941], [7.758, 1.911, 2.202], [2.967, 2.473, 7.369], [1.185, 9.343, 2.687], [7.864, 8.763, 10.33]], "O": [[7.375, 5.318, 8.352], [0.743, 10.476, 6.696], [9.845, 0.549, 8.824], [5.735, 8.569, 3.185], [2.905, 8.715, 2.549], [5.217, 2.598, 4.584], [7.461, 7.751, 1.026], [1.435, 2.599, 8.125], [6.901, 0.743, 5.005], [4.696, 6.932, 8.283], [9.4, 5.307, 0.539], [5.794, 1.565, 7.104], [8.241, 9.646, 7.403], [9.659, 3.265, 8.799], [2.277, 3.22, 3.366], [0.931, 10.42, 4.036], [4.22, 0.032, 4.235], [6.768, 5.051, 0.744], [7.877, 3.143, 3.563], [7.871, 3.043, 6.318], [6.081, 1.5, 1.657], [4.269, 4.894, 10.101], [2.249, 10.615, 9.266], [2.703, 8.757, 7.496], [0.33, 7.866, 2.518], [9.468, 0.557, 5.372], [10.247, 6.802, 7.714], [4.682, 6.804, 1.444], [0.535, 1.755, 10.72], [8.88, 2.497, 0.988], [4.079, 7.776, 5.0], [7.723, 5.968, 3.091], [0.924, 2.07, 5.349], [2.371, 5.751, 7.981], [10.359, 4.922, 3.263], [3.418, 0.837, 6.78], [5.94, 4.929, 6.006], [9.579, 8.873, 10.128], [3.146, 3.649, 6.072], [8.63, 5.456, 5.53], [2.942, 7.521, 10.309], [8.553, 0.382, 2.675], [1.667, 4.177, 10.453], [5.175, 0.422, 9.482], [7.768, 8.962, 4.904], [4.056, 2.699, 8.822], [5.682, 9.692, 6.611], [6.905, 7.383, 6.624], [2.032, 5.45, 4.428], [4.567, 5.192, 3.854], [0.391, 7.211, 5.114], [6.658, 8.184, 9.247], [4.04, 3.94, 1.622], [5.068, 9.477, 0.626], [3.201, 1.727, 0.638], [1.087, 10.324, 1.227], [0.406, 4.622, 6.274], [6.838, 2.304, 9.217], [7.575, 10.441, 0.054], [2.056, 5.946, 2.012]], "Si": [[5.416, 1.793, 8.654], [7.135, 8.986, 6.409], [0.388, 0.568, 5.28]], "Y": [[3.994, 1.835, 2.787], [9.694, 0.181, 0.567], [8.004, 3.905, 10.058], [6.086, 6.794, 4.531], [10.257, 9.008, 8.119], [4.33, 9.003, 9.124], [2.456, 7.013, 6.174], [0.543, 4.84, 8.488], [0.165, 3.856, 1.278], [8.209, 1.204, 7.473]]}}, "structure_relaxed_by_dft": {"cubic_cell_side_angstrom": 10.688, "positions_angstrom": {"Al": [[5.791, 8.178, 1.515], [3.441, 6.142, 9.204], [1.48, 3.756, 5.035], [2.252, 10.415, 7.456], [4.606, 4.126, 5.201], [8.688, 4.721, 3.869], [5.046, 0.453, 5.784], [5.093, 5.171, 0.924], [0.733, 6.421, 3.454], [3.037, 4.824, 2.977], [8.082, 6.119, 1.386], [7.492, 4.669, 6.711], [1.966, 0.63, 0.099], [10.152, 6.113, 6.078], [3.304, 3.411, 10.558], [6.36, 6.744, 8.205], [0.145, 1.95, 9.016], [5.936, 0.273, 0.342], [4.139, 9.012, 3.803], [8.188, 10.482, 4.285], [2.913, 7.326, 1.326], [6.902, 2.451, 4.944], [7.741, 1.897, 2.202], [2.962, 2.49, 7.333], [1.16, 9.299, 2.677], [7.837, 8.724, 10.274]], "O": [[7.339, 5.274, 8.349], [0.713, 10.499, 6.656], [9.861, 0.517, 8.843], [5.722, 8.562, 3.174], [2.875, 8.661, 2.561], [5.189, 2.613, 4.542], [7.451, 7.74, 1.031], [1.427, 2.586, 8.075], [6.814, 0.712, 4.932], [4.635, 6.905, 8.186], [9.419, 5.278, 0.552], [5.776, 1.589, 7.043], [8.215, 9.623, 7.43], [9.614, 3.197, 8.751], [2.227, 3.232, 3.285], [0.87, 10.394, 3.997], [4.177, 0.032, 4.225], [6.784, 5.048, 0.762], [7.85, 3.116, 3.569], [7.856, 3.018, 6.302], [6.069, 1.505, 1.638], [4.304, 4.891, 10.065], [2.246, 10.605, 9.218], [2.603, 8.726, 7.473], [0.28, 7.835, 2.516], [9.379, 0.571, 5.352], [10.182, 6.767, 7.71], [4.673, 6.794, 1.438], [0.565, 1.757, 0.031], [8.872, 2.476, 0.997], [4.088, 7.76, 5.013], [7.729, 5.953, 3.092], [0.853, 2.102, 5.247], [2.354, 5.682, 7.975], [10.338, 4.89, 3.292], [3.402, 0.849, 6.747], [5.917, 4.915, 6.004], [9.556, 8.808, 10.1], [3.122, 3.643, 6.018], [8.593, 5.436, 5.523], [2.947, 7.497, 10.264], [8.516, 0.352, 2.654], [1.689, 4.162, 10.409], [5.158, 0.422, 9.418], [7.732, 8.914, 4.926], [4.051, 2.713, 8.779], [5.646, 9.659, 6.642], [6.888, 7.349, 6.639], [2.038, 5.447, 4.398], [4.561, 5.203, 3.825], [0.403, 7.198, 5.111], [6.59, 8.116, 9.248], [4.044, 3.936, 1.61], [5.035, 9.465, 0.621], [3.239, 1.716, 0.62], [1.113, 10.26, 1.207], [0.405, 4.627, 6.25], [6.819, 2.304, 9.195], [7.551, 10.41, 0.009], [2.035, 5.934, 1.987]], "Si": [[5.407, 1.797, 8.6], [7.108, 8.954, 6.441], [0.333, 0.593, 5.236]], "Y": [[3.982, 1.828, 2.774], [9.67, 0.159, 0.567], [8.007, 3.879, 10.062], [6.102, 6.796, 4.525], [10.264, 8.965, 8.106], [4.305, 8.987, 9.057], [2.479, 6.949, 6.177], [0.512, 4.823, 8.48], [0.244, 3.83, 1.322], [8.245, 1.221, 7.506]]}}, "run_times": ["melt and quench on the learned potential PET-MAD-S 1.6 (with VASP's single points, to correct its pressure), 6 runs (96 to 99 atoms): 5,171 to 6,108 s each on 4 vCPUs (AMD EPYC).", "r²SCAN+rVV10 relaxation in VASP, 6 runs (96 to 99 atoms): 289 to 418 s each on 16 vCPUs (AMD EPYC, Intel Xeon).", "r²SCAN response to a field in VASP, 4 runs (96 to 99 atoms): 794 to 1,139 s each on 16 vCPUs (AMD EPYC, Intel Xeon).", "r²SCAN+rVV10 force constants in VASP, 4 runs (96 to 99 atoms): 323 to 560 s each on 16 vCPUs (AMD EPYC, Intel Xeon).", "r²SCAN+rVV10 elastic constants in VASP, 6 runs (96 to 99 atoms): 677 to 1,140 s each on 16 vCPUs (AMD EPYC, Intel Xeon).", "HSE06 levels in VASP, 4 runs (96 to 99 atoms): 111 to 162 s each on 16 vCPUs (AMD EPYC, Intel Xeon).", "r²SCAN optical spectrum in VASP, 4 runs (96 to 99 atoms): 536 to 755 s each on 16 vCPUs (AMD EPYC, Intel Xeon)."]}